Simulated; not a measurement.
{"formula": "Ta3Nb7", "space_group": "C2/m", "property": "electric field gradients and quadrupole couplings", "method": {"name": "r²SCAN", "program": "dft", "known_error": "In our tests on 74 crystals, 83 quadrupole couplings of various elements lay typically 10% from the measured ones, and within 25% four times in five, though small ones can be far off."}, "notes": ["The gradients are for atoms at rest. Vzz is the tensor's principal value of largest size. A coupling is the size of eQVzz/h, for the isotope's tabulated quadrupole moment Q (Stone, IAEA, INDC(NDS)-0833, 2021). A site's number counts its element's sites in the structure's order.", "Spin–orbit coupling is left out, which can move the gradients at and beside Ta. In our tests it moved some heavy elements' by next to nothing, and Bi's in Bi₂Se₃ by over half."], "caution": "Some of these results are doubtful; see the notes after them.", "structure": {"cell": {"a": 13.609, "b": 4.672, "c": 5.731, "beta": 98.17}, "sites": [["Ta", "2a", 0, 0, 0], ["Ta", "4i", 0.1992, 0, 0.3955], ["Nb", "2c", 0, 0, 0.5], ["Nb", "4i", 0.2008, 0, 0.8951], ["Nb", "4i", 0.4001, 0, 0.2993], ["Nb", "4i", 0.3996, 0, 0.7988]], "relaxed_in": "r²SCAN", "starting_structure": "a calculated one from the Alexandria database"}, "values": {"sites": {"Ta1": {"Vzz_1e21_V_per_m2": 1.58, "asymmetry": 0.96, "isotope": "181Ta", "quadrupole_coupling_size_MHz": 121, "highest_NQR_line_MHz": 23.4}, "Ta2": {"Vzz_1e21_V_per_m2": 1.3, "asymmetry": 0.54, "isotope": "181Ta", "quadrupole_coupling_size_MHz": 99.4, "highest_NQR_line_MHz": 20.7}, "Nb1": {"Vzz_1e21_V_per_m2": 1.42, "asymmetry": 0.93, "Vzz_axis": "along b", "isotope": "93Nb", "quadrupole_coupling_size_MHz": 11.0, "highest_NQR_line_MHz": 1.7}, "Nb2": {"Vzz_1e21_V_per_m2": -1.21, "asymmetry": 0.07, "Vzz_axis": "towards a neighbouring Ta", "isotope": "93Nb", "quadrupole_coupling_size_MHz": 9.36, "highest_NQR_line_MHz": 1.56}, "Nb3": {"Vzz_1e21_V_per_m2": -0.73, "asymmetry": 0.39, "Vzz_axis": "along its bonds to Nb and Ta", "isotope": "93Nb", "quadrupole_coupling_size_MHz": 5.61, "highest_NQR_line_MHz": 0.924}, "Nb4": {"Vzz_1e21_V_per_m2": 1.21, "asymmetry": 0.71, "Vzz_axis": "at 29° to its shortest bond (to Nb)", "isotope": "93Nb", "quadrupole_coupling_size_MHz": 9.33, "highest_NQR_line_MHz": 1.49}}}, "ground_state": {"method": "r²SCAN", "program": "dft", "energy_above_hull_meV_per_atom": 5, "magnetic_order": "none"}, "notes_on_the_results": {"notes": ["At Nb1, a coarser mesh of k-points changes the gradient by 8%.", "At Nb2, a coarser mesh of k-points changes the gradient by 5%.", "At Nb3, a coarser mesh of k-points changes the gradient by 11%.", "At Nb4, a coarser mesh of k-points changes the gradient by 7%.", "By Löwdin's projections, Nb1's d orbitals hold 4.38 electrons, and dxy + dx²−y² − (dxz + dyz)/2 − dz² is +0.03, with z along the axis of Vzz; Nb2's d orbitals hold 4.37 electrons, and dxy + dx²−y² − (dxz + dyz)/2 − dz² is −0.03, with z along the axis of Vzz; Nb4's d orbitals hold 4.40 electrons, and dxy + dx²−y² − (dxz + dyz)/2 − dz² is +0.03, with z along the axis of Vzz. These counts move charge from anions to cations, so they compare only between sites with like neighbours, and to about 0.03 electron. A positive imbalance makes Vzz more positive, but uneven p orbitals, which aren't counted, often outweigh it.", "At Ta1 and Ta2, a coarser mesh of k-points may change the gradient by up to a quarter, or by 0.04 × 10²¹ V/m² where it is small.", "Where the asymmetry is near 1, Vzz's sign and axis say little."]}, "run_times": {"this_property": ["r²SCAN single point with electric field gradients, 2 runs (10 atoms): 19 s (1,200 k-points) and 35 s (2,376 k-points) on 16 vCPUs (AMD EPYC).", "r²SCAN single point (10 atoms, 576 k-points): 16 s on 16 vCPUs (AMD EPYC).", "Together these used 19 vCPU-minutes."]}}